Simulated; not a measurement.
{"material": "amorphous AlNdO₃ on GaN", "family": "amorphous insulators on GaN and silicon carbide", "design": {"channel": "GaN", "host": "Al", "guest": "Nd", "share": 0.5, "nitrogen": 0}, "what": "one periodic stack of amorphous AlNdO₃ and GaN(0001), with two interfaces", "formula": "Al22Ga120Nd22H18N120O75", "method": "Quenched from the melt with the learned potential PET-MAD, and partly relaxed in r²SCAN (our DFT code) with the channel's inner planes held. The barriers use this stack's line-up, HSE06 edges for the channel, and dielectric-dependent PBE0 edges for the vibrating glass. The channel is two mirrored halves, whose backs are capped with hydrogen and face each other across a gap.", "check_against_measurements": {"summary": "Barriers for holes were compared with 18 photoemission values from three groups, mostly of simple oxides on GaN. A change of insulator within one group's values was 0.63 eV off, against 1.03 eV for predicting no change, but among the metal oxides alone it was hardly better than predicting no change. Barriers for electrons failed the same check (1.6 eV off, no better than no change), and oxynitrides, the interface's own dipole and the other properties are unchecked.", "properties": {"barrier for holes": {"bar": "missed, with an error in a change of 0.63 eV, where 0.5 was allowed and predicting no change gives 1.03", "least_change_taken_as_resolved": "0.65 eV"}}, "failed": {"barrier for electrons": "an error in a change of 1.63 eV, against a bar of 0.50 and 1.60 for predicting no change"}}, "known_limit": "Against 12 measured cases on GaN and SiC, ten of this method's conduction edges were within about 0.8 eV, as often high as low. MgO's was about 3 eV too low, and that of an oxide of Al and Ti 1.5 eV too high. So a change in the barrier for electrons between insulators was no better than predicting none. Where our DFT code holds a lanthanide's 4f shell in the core, it uses pslibrary's PAW files with an added f projector. That projector was set by agreement with VASP, so a repeat in VASP isn't wholly independent.", "caveats": ["The learned potential treated Nd as La. DFT has Nd with its 4f shell in the core, so the edges leave out any 4f levels.", "By our own rule, a cell is partly crystallised if its cations' strongest Bragg peak is over half a perfect crystal's. Glassy ones have 0.15 to 0.4 of it, and some lie between.", "The hybrid's gaps of these glasses can miss those of real films by about 2 eV either way. Silica's is 9.9 eV against a measured 8.9 (Afanas'ev and Stesmans, 2000), and MgO's barriers on GaN are 2.3 eV for holes and 0.1 for electrons, against a measured 1.2 and 2.8 (Supardan and colleagues, 2019)."], "against_photoemission": "This very pair wasn't compared. In the check's Al₂O₃ on GaN, the insulator's conduction edge over the channel's valence edge is 0.13 eV above the median of 3 series of measurements (whose values span 0.8 eV), and the barrier for holes is within 0.1 eV of the median of 2 series of measurements (whose values span 0.8 eV). In the check's Al₀.₆₄Ti₀.₃₆O₁.₆₈ on GaN, the insulator's conduction edge over the channel's valence edge is 1.55 eV above one group's measured value, and the barrier for holes is 0.66 eV above one group's measured value. This design may miss by another amount.", "quench_ps": 13.8, "partly_crystallised": false, "strongest_bragg_peak_of_the_cations": 0.18, "barriers_ev": {"electrons": 1.769, "holes": 1.162}, "r2scan_gap_at_one_k_point_ev": 2.37, "largest_force_left_ev_angstrom": 0.113, "structure_from_learned_potential": {"lattice_angstrom": [[9.567, 5.524, 0.0], [-9.567, 5.524, 0.0], [0.0, 0.0, 47.103]], "sites_fractional": [["Ga", 0.0029, 0.5072, 0.5974], ["Ga", 0.1659, 0.8375, 0.5954], ["Ga", 0.9985, 0.0033, 0.595], ["Ga", 0.1721, 0.3372, 0.5936], ["Ga", 0.3371, 0.6711, 0.5966], ["Ga", 0.3445, 0.1682, 0.5954], ["Ga", 0.5044, 0.5024, 0.5937], ["Ga", 0.6654, 0.8327, 0.5954], ["Ga", 0.5031, 0.9994, 0.5937], ["Ga", 0.6738, 0.3393, 0.5955], ["Ga", 0.8321, 0.669, 0.5945], ["Ga", 0.8331, 0.1686, 0.594], ["N", 0.1696, 0.6714, 0.5833], ["N", 0.3338, 0.9981, 0.5814], ["N", 0.173, 0.1673, 0.5832], ["N", 0.3362, 0.5043, 0.5813], ["N", 0.5008, 0.8328, 0.5814], ["N", 0.5049, 0.3352, 0.5817], ["N", 0.6681, 0.6696, 0.581], ["N", 0.8329, 0.0012, 0.5811], ["N", 0.668, 0.17, 0.5811], ["N", 0.8376, 0.5039, 0.5817], ["N", 0.0004, 0.838, 0.582], ["N", 0.0034, 0.3391, 0.5831], ["Ga", 0.1672, 0.6671, 0.5411], ["Ga", 0.333, 0.9993, 0.5402], ["Ga", 0.1677, 0.1662, 0.5407], ["Ga", 0.334, 0.5013, 0.5402], ["Ga", 0.5, 0.8327, 0.5403], ["Ga", 0.5008, 0.3334, 0.5403], ["Ga", 0.6671, 0.6675, 0.54], ["Ga", 0.8329, 0.9997, 0.5401], ["Ga", 0.6667, 0.1673, 0.5401], ["Ga", 0.834, 0.5001, 0.5405], ["Ga", 0.0, 0.8339, 0.5404], ["Ga", 0.0002, 0.3347, 0.5408], ["N", 0.0, 0.5, 0.5269], ["N", 0.1667, 0.8333, 0.5269], ["N", 0.0, 0.0, 0.5269], ["N", 0.1667, 0.3333, 0.5269], ["N", 0.3333, 0.6667, 0.5269], ["N", 0.3333, 0.1667, 0.5269], ["N", 0.5, 0.5, 0.5269], ["N", 0.6667, 0.8333, 0.5269], ["N", 0.5, 0.0, 0.5269], ["N", 0.6667, 0.3333, 0.5269], ["N", 0.8333, 0.6667, 0.5269], ["N", 0.8333, 0.1667, 0.5269], ["Ga", 0.0, 0.5, 0.4854], ["Ga", 0.1667, 0.8333, 0.4854], ["Ga", 0.0, 0.0, 0.4854], ["Ga", 0.1667, 0.3333, 0.4854], ["Ga", 0.3333, 0.6667, 0.4854], ["Ga", 0.3333, 0.1667, 0.4854], ["Ga", 0.5, 0.5, 0.4854], ["Ga", 0.6667, 0.8333, 0.4854], ["Ga", 0.5, 0.0, 0.4854], ["Ga", 0.6667, 0.3333, 0.4854], ["Ga", 0.8333, 0.6667, 0.4854], ["Ga", 0.8333, 0.1667, 0.4854], ["N", 0.1667, 0.6667, 0.4718], ["N", 0.3333, 1.0, 0.4718], ["N", 0.1667, 0.1667, 0.4718], ["N", 0.3333, 0.5, 0.4718], ["N", 0.5, 0.8333, 0.4718], ["N", 0.5, 0.3333, 0.4718], ["N", 0.6667, 0.6667, 0.4718], ["N", 0.8333, 1.0, 0.4718], ["N", 0.6667, 0.1667, 0.4718], ["N", 0.8333, 0.5, 0.4718], ["N", 0.0, 0.8333, 0.4718], ["N", 1.0, 0.3333, 0.4718], ["Ga", 0.1667, 0.6667, 0.4303], ["Ga", 0.3333, 1.0, 0.4303], ["Ga", 0.1667, 0.1667, 0.4303], ["Ga", 0.3333, 0.5, 0.4303], ["Ga", 0.5, 0.8333, 0.4303], ["Ga", 0.5, 0.3333, 0.4303], ["Ga", 0.6667, 0.6667, 0.4303], ["Ga", 0.8333, 1.0, 0.4303], ["Ga", 0.6667, 0.1667, 0.4303], ["Ga", 0.8333, 0.5, 0.4303], ["Ga", 0.0, 0.8333, 0.4303], ["Ga", 1.0, 0.3333, 0.4303], ["N", 0.0, 0.5, 0.4167], ["N", 0.1667, 0.8333, 0.4167], ["N", 0.0, 0.0, 0.4167], ["N", 0.1667, 0.3333, 0.4167], ["N", 0.3333, 0.6667, 0.4167], ["N", 0.3333, 0.1667, 0.4167], ["N", 0.5, 0.5, 0.4167], ["N", 0.6667, 0.8333, 0.4167], ["N", 0.5, 0.0, 0.4167], ["N", 0.6667, 0.3333, 0.4167], ["N", 0.8333, 0.6667, 0.4167], ["N", 0.8333, 0.1667, 0.4167], ["Ga", 0.0, 0.5, 0.3751], ["Ga", 0.1667, 0.8333, 0.3751], ["Ga", 0.0, 0.0, 0.3751], ["Ga", 0.1667, 0.3333, 0.3751], ["Ga", 0.3333, 0.6667, 0.3751], ["Ga", 0.3333, 0.1667, 0.3751], ["Ga", 0.5, 0.5, 0.3751], ["Ga", 0.6667, 0.8333, 0.3751], ["Ga", 0.5, 0.0, 0.3751], ["Ga", 0.6667, 0.3333, 0.3751], ["Ga", 0.8333, 0.6667, 0.3751], ["Ga", 0.8333, 0.1667, 0.3751], ["N", 0.1667, 0.6667, 0.3615], ["N", 0.3333, 1.0, 0.3615], ["N", 0.1667, 0.1667, 0.3615], ["N", 0.3333, 0.5, 0.3615], ["N", 0.5, 0.8333, 0.3615], ["N", 0.5, 0.3333, 0.3615], ["N", 0.6667, 0.6667, 0.3615], ["N", 0.8333, 1.0, 0.3615], ["N", 0.6667, 0.1667, 0.3615], ["N", 0.8333, 0.5, 0.3615], ["N", 0.0, 0.8333, 0.3615], ["N", 1.0, 0.3333, 0.3615], ["H", 0.3333, 1.0, 0.3399], ["H", 0.1667, 0.1667, 0.3399], ["H", 0.3333, 0.5, 0.3399], ["H", 0.5, 0.8333, 0.3399], ["H", 0.6667, 0.6667, 0.3399], ["H", 0.6667, 0.1667, 0.3399], ["H", 0.8333, 0.5, 0.3399], ["H", 0.0, 0.8333, 0.3399], ["H", 1.0, 0.3333, 0.3399], ["Ga", 0.0021, 0.4994, 0.002], ["Ga", 0.165, 0.8305, 0.0004], ["Ga", 0.0008, 0.9973, 0.0027], ["Ga", 0.171, 0.3259, 0.9994], ["Ga", 0.3348, 0.6622, 0.998], ["Ga", 0.3358, 0.1618, 0.0019], ["Ga", 0.501, 0.4943, 0.0017], ["Ga", 0.6746, 0.8391, 0.9975], ["Ga", 0.5025, 0.9962, 0.9981], ["Ga", 0.6654, 0.3298, 0.0042], ["Ga", 0.832, 0.6649, 0.0006], ["Ga", 0.8364, 0.1703, 0.9981], ["N", 0.1698, 0.6649, 0.0132], ["N", 0.3351, 0.9936, 0.0132], ["N", 0.1693, 0.163, 0.015], ["N", 0.3328, 0.496, 0.0131], ["N", 0.5027, 0.8293, 0.0119], ["N", 0.499, 0.3285, 0.0156], ["N", 0.6673, 0.6686, 0.0129], ["N", 0.8353, 0.0043, 0.0129], ["N", 0.6679, 0.1613, 0.0137], ["N", 0.8354, 0.4995, 0.0146], ["N", 0.9997, 0.8298, 0.0147], ["N", 0.0047, 0.3326, 0.0124], ["Ga", 0.168, 0.6669, 0.0551], ["Ga", 0.3341, 0.9989, 0.055], ["Ga", 0.1673, 0.1668, 0.0559], ["Ga", 0.3329, 0.4998, 0.0548], ["Ga", 0.5006, 0.8326, 0.054], ["Ga", 0.4994, 0.3328, 0.0564], ["Ga", 0.667, 0.6679, 0.0548], ["Ga", 0.8327, 0.0005, 0.0548], ["Ga", 0.6667, 0.1645, 0.0552], ["Ga", 0.834, 0.5008, 0.056], ["Ga", 0.0002, 0.8327, 0.0557], ["Ga", 0.0005, 0.3324, 0.0548], ["N", 0.0, 0.5, 0.0687], ["N", 0.1667, 0.8333, 0.0687], ["N", 0.0, 0.0, 0.0687], ["N", 0.1667, 0.3333, 0.0687], ["N", 0.3333, 0.6667, 0.0687], ["N", 0.3333, 0.1667, 0.0687], ["N", 0.5, 0.5, 0.0687], ["N", 0.6667, 0.8333, 0.0687], ["N", 0.5, 0.0, 0.0687], ["N", 0.6667, 0.3333, 0.0687], ["N", 0.8333, 0.6667, 0.0687], ["N", 0.8333, 0.1667, 0.0687], ["Ga", 0.0, 0.5, 0.1103], ["Ga", 0.1667, 0.8333, 0.1103], ["Ga", 0.0, 0.0, 0.1103], ["Ga", 0.1667, 0.3333, 0.1103], ["Ga", 0.3333, 0.6667, 0.1103], ["Ga", 0.3333, 0.1667, 0.1103], ["Ga", 0.5, 0.5, 0.1103], ["Ga", 0.6667, 0.8333, 0.1103], ["Ga", 0.5, 0.0, 0.1103], ["Ga", 0.6667, 0.3333, 0.1103], ["Ga", 0.8333, 0.6667, 0.1103], ["Ga", 0.8333, 0.1667, 0.1103], ["N", 0.1667, 0.6667, 0.1239], ["N", 0.3333, 1.0, 0.1239], ["N", 0.1667, 0.1667, 0.1239], ["N", 0.3333, 0.5, 0.1239], ["N", 0.5, 0.8333, 0.1239], ["N", 0.5, 0.3333, 0.1239], ["N", 0.6667, 0.6667, 0.1239], ["N", 0.8333, 1.0, 0.1239], ["N", 0.6667, 0.1667, 0.1239], ["N", 0.8333, 0.5, 0.1239], ["N", 0.0, 0.8333, 0.1239], ["N", 1.0, 0.3333, 0.1239], ["Ga", 0.1667, 0.6667, 0.1654], ["Ga", 0.3333, 1.0, 0.1654], ["Ga", 0.1667, 0.1667, 0.1654], ["Ga", 0.3333, 0.5, 0.1654], ["Ga", 0.5, 0.8333, 0.1654], ["Ga", 0.5, 0.3333, 0.1654], ["Ga", 0.6667, 0.6667, 0.1654], ["Ga", 0.8333, 1.0, 0.1654], ["Ga", 0.6667, 0.1667, 0.1654], ["Ga", 0.8333, 0.5, 0.1654], ["Ga", 0.0, 0.8333, 0.1654], ["Ga", 1.0, 0.3333, 0.1654], ["N", 0.0, 0.5, 0.179], ["N", 0.1667, 0.8333, 0.179], ["N", 0.0, 0.0, 0.179], ["N", 0.1667, 0.3333, 0.179], ["N", 0.3333, 0.6667, 0.179], ["N", 0.3333, 0.1667, 0.179], ["N", 0.5, 0.5, 0.179], ["N", 0.6667, 0.8333, 0.179], ["N", 0.5, 0.0, 0.179], ["N", 0.6667, 0.3333, 0.179], ["N", 0.8333, 0.6667, 0.179], ["N", 0.8333, 0.1667, 0.179], ["Ga", 0.0, 0.5, 0.2206], ["Ga", 0.1667, 0.8333, 0.2206], ["Ga", 0.0, 0.0, 0.2206], ["Ga", 0.1667, 0.3333, 0.2206], ["Ga", 0.3333, 0.6667, 0.2206], ["Ga", 0.3333, 0.1667, 0.2206], ["Ga", 0.5, 0.5, 0.2206], ["Ga", 0.6667, 0.8333, 0.2206], ["Ga", 0.5, 0.0, 0.2206], ["Ga", 0.6667, 0.3333, 0.2206], ["Ga", 0.8333, 0.6667, 0.2206], ["Ga", 0.8333, 0.1667, 0.2206], ["N", 0.1667, 0.6667, 0.2341], ["N", 0.3333, 1.0, 0.2341], ["N", 0.1667, 0.1667, 0.2341], ["N", 0.3333, 0.5, 0.2341], ["N", 0.5, 0.8333, 0.2341], ["N", 0.5, 0.3333, 0.2341], ["N", 0.6667, 0.6667, 0.2341], ["N", 0.8333, 1.0, 0.2341], ["N", 0.6667, 0.1667, 0.2341], ["N", 0.8333, 0.5, 0.2341], ["N", 0.0, 0.8333, 0.2341], ["N", 1.0, 0.3333, 0.2341], ["H", 0.3333, 1.0, 0.2558], ["H", 0.1667, 0.1667, 0.2558], ["H", 0.3333, 0.5, 0.2558], ["H", 0.5, 0.8333, 0.2558], ["H", 0.6667, 0.6667, 0.2558], ["H", 0.6667, 0.1667, 0.2558], ["H", 0.8333, 0.5, 0.2558], ["H", 0.0, 0.8333, 0.2558], ["H", 1.0, 0.3333, 0.2558], ["O", 0.3297, 0.6488, 0.9584], ["O", 0.2001, 0.6343, 0.904], ["O", 0.5531, 0.3752, 0.7004], ["Nd", 0.5413, 0.8634, 0.7751], ["Al", 0.2125, 0.4074, 0.7592], ["Nd", 0.1554, 0.4328, 0.9254], ["O", 0.1421, 0.2331, 0.7476], ["O", 0.9114, 0.2292, 0.7718], ["Al", 0.4332, 0.6031, 0.7127], ["O", 0.0008, 0.5349, 0.6367], ["O", 0.7236, 0.1059, 0.8718], ["O", 0.5033, 0.6405, 0.831], ["Al", 0.23, 0.9478, 0.7165], ["Al", 0.7527, 0.1693, 0.7914], ["O", 0.2774, 0.2823, 0.8473], ["O", 0.4516, 0.0247, 0.8938], ["O", 0.6775, 0.3285, 0.6347], ["Nd", 0.8781, 0.3203, 0.6681], ["Nd", 0.5062, 0.3145, 0.9332], ["O", 0.0162, 0.0016, 0.9639], ["O", 0.7052, 0.0068, 0.8094], ["O", 0.5209, 0.8148, 0.9028], ["O", 0.9638, 0.6727, 0.9114], ["O", 0.133, 0.7608, 0.7256], ["Al", 0.248, 0.0035, 0.6556], ["O", 0.6135, 0.1508, 0.6802], ["O", 0.8213, 0.5094, 0.8622], ["Al", 0.9869, 0.6568, 0.9484], ["Al", 0.8145, 0.0003, 0.6476], ["Al", 0.986, 0.6806, 0.6489], ["O", 0.499, 0.5032, 0.6324], ["O", 0.9833, 0.0351, 0.6344], ["O", 0.7972, 0.7418, 0.81], ["Nd", 0.6813, 0.0332, 0.9249], ["O", 0.172, 0.2891, 0.9604], ["O", 0.7058, 0.8625, 0.9573], ["Al", 0.1713, 0.1343, 0.9493], ["Nd", 0.5094, 0.8794, 0.6719], ["Al", 0.351, 0.5066, 0.6456], ["O", 0.8356, 0.6855, 0.7405], ["O", 0.3266, 0.1493, 0.9625], ["O", 0.2061, 0.4909, 0.8461], ["Nd", 0.8277, 0.5321, 0.798], ["Nd", 0.4854, 0.4867, 0.8686], ["Al", 0.8921, 0.1264, 0.8728], ["O", 0.2766, 0.4492, 0.7936], ["O", 0.1577, 0.0698, 0.9144], ["O", 0.0615, 0.9366, 0.7131], ["O", 0.5056, 0.4744, 0.9633], ["O", 0.4925, 0.2939, 0.8827], ["O", 0.3813, 0.1386, 0.6336], ["O", 0.1399, 0.7996, 0.961], ["O", 0.8303, 0.1571, 0.633], ["Nd", 0.9154, 0.9828, 0.8011], ["Nd", 0.3106, 0.2711, 0.71], ["O", 0.9854, 0.1459, 0.8407], ["O", 0.855, 0.9982, 0.8985], ["Al", 0.8006, 0.5359, 0.8981], ["O", 0.76, 0.9912, 0.6826], ["O", 0.7837, 0.9125, 0.754], ["O", 0.0333, 0.294, 0.8842], ["O", 0.3522, 0.1031, 0.7335], ["Nd", 0.6573, 0.5642, 0.672], ["Nd", 0.2824, 0.0757, 0.872], ["O", 0.8647, 0.279, 0.7164], ["Al", 0.1074, 0.1884, 0.6534], ["Nd", 0.6176, 0.2349, 0.7274], ["Nd", 0.6537, 0.2619, 0.8557], ["Al", 0.3275, 0.5834, 0.819], ["O", 0.6689, 0.328, 0.9655], ["O", 0.7658, 0.3025, 0.8134], ["O", 0.3887, 0.5049, 0.6812], ["O", 0.2335, 0.8492, 0.8565], ["O", 0.3518, 0.66, 0.6356], ["Nd", 0.9083, 0.8667, 0.9258], ["Nd", 0.3481, 0.246, 0.802], ["Nd", 0.4936, 0.8925, 0.8592], ["O", 0.6727, 0.5823, 0.9052], ["O", 0.1374, 0.8446, 0.636], ["O", 0.773, 0.3755, 0.9143], ["Al", 0.9708, 0.7498, 0.7165], ["O", 0.6162, 0.0977, 0.7653], ["O", 0.3698, 0.7604, 0.8171], ["O", 0.2058, 0.1256, 0.6692], ["O", 0.36, 0.4735, 0.7374], ["O", 0.0374, 0.2376, 0.6806], ["O", 0.0497, 0.6481, 0.8135], ["O", 0.8146, 0.4198, 0.756], ["O", 0.3624, 0.4553, 0.9088], ["Al", 0.7102, 0.7334, 0.7445], ["O", 0.8468, 0.6702, 0.9615], ["O", 0.507, 0.9858, 0.959], ["O", 0.1473, 0.0305, 0.8026], ["O", 0.8357, 0.668, 0.6331], ["O", 0.6164, 0.6976, 0.7115], ["Al", 0.6161, 0.6269, 0.8064], ["O", 0.5144, 0.0038, 0.6326], ["Nd", 0.227, 0.8648, 0.8048], ["Al", 0.5472, 0.1669, 0.6475], ["Al", 0.2277, 0.6831, 0.7377], ["Nd", 0.3208, 0.8406, 0.9286], ["O", 0.2009, 0.3461, 0.6332], ["Al", 0.8177, 0.352, 0.949], ["Nd", 0.9246, 0.0887, 0.7219], ["O", 0.3656, 0.7159, 0.7135], ["O", 0.5781, 0.4524, 0.8132], ["O", 0.9797, 0.4996, 0.9597], ["O", 0.674, 0.8469, 0.6343], ["O", 0.8426, 0.2112, 0.9579], ["O", 0.1199, 0.4973, 0.747], ["Al", 0.9343, 0.3667, 0.7488], ["Al", 0.1333, 0.309, 0.8525], ["O", 0.314, 0.7989, 0.7649], ["Nd", 0.5288, 0.6536, 0.9364], ["Nd", 0.0782, 0.6123, 0.8625], ["O", 0.9229, 0.6559, 0.684], ["O", 0.5836, 0.6628, 0.7718], ["O", 0.3115, 0.948, 0.6836], ["O", 0.4251, 0.119, 0.8287]]}, "structure_after_r2scan": {"lattice_angstrom": [[9.567, 5.524, 0.0], [-9.567, 5.524, 0.0], [0.0, 0.0, 47.103]], "sites_fractional": [["Ga", 0.9995, 0.5077, 0.599], ["Ga", 0.1625, 0.8376, 0.5966], ["Ga", 0.9959, 0.0033, 0.5961], ["Ga", 0.17, 0.3377, 0.5947], ["Ga", 0.335, 0.6717, 0.5974], ["Ga", 0.3416, 0.1678, 0.5959], ["Ga", 0.5021, 0.5023, 0.5951], ["Ga", 0.6631, 0.8327, 0.5968], ["Ga", 0.5005, 0.9989, 0.5947], ["Ga", 0.6715, 0.3381, 0.5962], ["Ga", 0.8282, 0.6681, 0.5954], ["Ga", 0.8305, 0.168, 0.5948], ["N", 0.1665, 0.6714, 0.5841], ["N", 0.3311, 0.9974, 0.5819], ["N", 0.1702, 0.1675, 0.5837], ["N", 0.3342, 0.5042, 0.5819], ["N", 0.4992, 0.8331, 0.5819], ["N", 0.5028, 0.3355, 0.5823], ["N", 0.6649, 0.6695, 0.5816], ["N", 0.831, 0.0009, 0.5817], ["N", 0.6656, 0.169, 0.5814], ["N", 0.8353, 0.5036, 0.5822], ["N", 0.9974, 0.8376, 0.5825], ["N", 0.0012, 0.3397, 0.5838], ["Ga", 0.1667, 0.6671, 0.5417], ["Ga", 0.3327, 0.9991, 0.5406], ["Ga", 0.1672, 0.1663, 0.5411], ["Ga", 0.334, 0.5014, 0.5406], ["Ga", 0.5, 0.8329, 0.5407], ["Ga", 0.5008, 0.3337, 0.5407], ["Ga", 0.6667, 0.6675, 0.5405], ["Ga", 0.8325, 0.9995, 0.5406], ["Ga", 0.6664, 0.1671, 0.5404], ["Ga", 0.8338, 0.5002, 0.5409], ["Ga", 0.9996, 0.834, 0.5409], ["Ga", 1.0, 0.335, 0.5413], ["N", 0.0, 0.5, 0.5269], ["N", 0.1667, 0.8333, 0.5269], ["N", 0.0, 0.0, 0.5269], ["N", 0.1667, 0.3333, 0.5269], ["N", 0.3333, 0.6667, 0.5269], ["N", 0.3333, 0.1667, 0.5269], ["N", 0.5, 0.5, 0.5269], ["N", 0.6667, 0.8333, 0.5269], ["N", 0.5, 0.0, 0.5269], ["N", 0.6667, 0.3333, 0.5269], ["N", 0.8333, 0.6667, 0.5269], ["N", 0.8333, 0.1667, 0.5269], ["Ga", 0.0, 0.5, 0.4854], ["Ga", 0.1667, 0.8333, 0.4854], ["Ga", 0.0, 0.0, 0.4854], ["Ga", 0.1667, 0.3333, 0.4854], ["Ga", 0.3333, 0.6667, 0.4854], ["Ga", 0.3333, 0.1667, 0.4854], ["Ga", 0.5, 0.5, 0.4854], ["Ga", 0.6667, 0.8333, 0.4854], ["Ga", 0.5, 0.0, 0.4854], ["Ga", 0.6667, 0.3333, 0.4854], ["Ga", 0.8333, 0.6667, 0.4854], ["Ga", 0.8333, 0.1667, 0.4854], ["N", 0.1667, 0.6667, 0.4718], ["N", 0.3333, 1.0, 0.4718], ["N", 0.1667, 0.1667, 0.4718], ["N", 0.3333, 0.5, 0.4718], ["N", 0.5, 0.8333, 0.4718], ["N", 0.5, 0.3333, 0.4718], ["N", 0.6667, 0.6667, 0.4718], ["N", 0.8333, 1.0, 0.4718], ["N", 0.6667, 0.1667, 0.4718], ["N", 0.8333, 0.5, 0.4718], ["N", 0.0, 0.8333, 0.4718], ["N", 1.0, 0.3333, 0.4718], ["Ga", 0.1667, 0.6667, 0.4303], ["Ga", 0.3333, 1.0, 0.4303], ["Ga", 0.1667, 0.1667, 0.4303], ["Ga", 0.3333, 0.5, 0.4303], ["Ga", 0.5, 0.8333, 0.4303], ["Ga", 0.5, 0.3333, 0.4303], ["Ga", 0.6667, 0.6667, 0.4303], ["Ga", 0.8333, 1.0, 0.4303], ["Ga", 0.6667, 0.1667, 0.4303], ["Ga", 0.8333, 0.5, 0.4303], ["Ga", 0.0, 0.8333, 0.4303], ["Ga", 1.0, 0.3333, 0.4303], ["N", 0.0, 0.5, 0.4167], ["N", 0.1667, 0.8333, 0.4167], ["N", 0.0, 0.0, 0.4167], ["N", 0.1667, 0.3333, 0.4167], ["N", 0.3333, 0.6667, 0.4167], ["N", 0.3333, 0.1667, 0.4167], ["N", 0.5, 0.5, 0.4167], ["N", 0.6667, 0.8333, 0.4167], ["N", 0.5, 0.0, 0.4167], ["N", 0.6667, 0.3333, 0.4167], ["N", 0.8333, 0.6667, 0.4167], ["N", 0.8333, 0.1667, 0.4167], ["Ga", 0.0, 0.5, 0.3751], ["Ga", 0.1667, 0.8333, 0.3751], ["Ga", 0.0, 0.0, 0.3751], ["Ga", 0.1667, 0.3333, 0.3751], ["Ga", 0.3333, 0.6667, 0.3751], ["Ga", 0.3333, 0.1667, 0.3751], ["Ga", 0.5, 0.5, 0.3751], ["Ga", 0.6667, 0.8333, 0.3751], ["Ga", 0.5, 0.0, 0.3751], ["Ga", 0.6667, 0.3333, 0.3751], ["Ga", 0.8333, 0.6667, 0.3751], ["Ga", 0.8333, 0.1667, 0.3751], ["N", 0.1667, 0.6667, 0.3615], ["N", 0.3333, 1.0, 0.3615], ["N", 0.1667, 0.1667, 0.3615], ["N", 0.3333, 0.5, 0.3615], ["N", 0.5, 0.8333, 0.3615], ["N", 0.5, 0.3333, 0.3615], ["N", 0.6667, 0.6667, 0.3615], ["N", 0.8333, 1.0, 0.3615], ["N", 0.6667, 0.1667, 0.3615], ["N", 0.8333, 0.5, 0.3615], ["N", 0.0, 0.8333, 0.3615], ["N", 1.0, 0.3333, 0.3615], ["H", 0.3333, 1.0, 0.3399], ["H", 0.1667, 0.1667, 0.3399], ["H", 0.3333, 0.5, 0.3399], ["H", 0.5, 0.8333, 0.3399], ["H", 0.6667, 0.6667, 0.3399], ["H", 0.6667, 0.1667, 0.3399], ["H", 0.8333, 0.5, 0.3399], ["H", 0.0, 0.8333, 0.3399], ["H", 1.0, 0.3333, 0.3399], ["Ga", 0.9998, 0.5002, 0.0008], ["Ga", 0.1629, 0.8305, 0.9985], ["Ga", 0.0003, 0.998, 0.0028], ["Ga", 0.1688, 0.3273, 0.9993], ["Ga", 0.3325, 0.6624, 0.9974], ["Ga", 0.3348, 0.1638, 0.001], ["Ga", 0.5009, 0.4969, 0.0008], ["Ga", 0.6732, 0.8374, 0.9967], ["Ga", 0.5007, 0.9956, 0.9979], ["Ga", 0.6628, 0.3292, 0.0044], ["Ga", 0.8356, 0.6642, 0.9976], ["Ga", 0.8336, 0.1705, 0.9975], ["N", 0.1679, 0.6656, 0.0126], ["N", 0.3331, 0.9948, 0.0125], ["N", 0.1689, 0.1648, 0.0149], ["N", 0.3319, 0.4971, 0.0129], ["N", 0.5017, 0.8285, 0.0117], ["N", 0.4972, 0.3303, 0.0153], ["N", 0.6708, 0.6692, 0.0119], ["N", 0.8335, 0.0044, 0.0124], ["N", 0.666, 0.1608, 0.0138], ["N", 0.8337, 0.4992, 0.0142], ["N", 0.999, 0.8296, 0.014], ["N", 0.0021, 0.3329, 0.0121], ["Ga", 0.1676, 0.6671, 0.0545], ["Ga", 0.3334, 0.9988, 0.0544], ["Ga", 0.1675, 0.1671, 0.0556], ["Ga", 0.3328, 0.5, 0.0545], ["Ga", 0.5005, 0.8324, 0.0537], ["Ga", 0.4989, 0.333, 0.0561], ["Ga", 0.6682, 0.6681, 0.054], ["Ga", 0.8321, 0.0006, 0.0544], ["Ga", 0.6664, 0.1644, 0.055], ["Ga", 0.8341, 0.5014, 0.0554], ["Ga", 0.9999, 0.832, 0.055], ["Ga", 0.0001, 0.3328, 0.0544], ["N", 0.0, 0.5, 0.0687], ["N", 0.1667, 0.8333, 0.0687], ["N", 0.0, 0.0, 0.0687], ["N", 0.1667, 0.3333, 0.0687], ["N", 0.3333, 0.6667, 0.0687], ["N", 0.3333, 0.1667, 0.0687], ["N", 0.5, 0.5, 0.0687], ["N", 0.6667, 0.8333, 0.0687], ["N", 0.5, 0.0, 0.0687], ["N", 0.6667, 0.3333, 0.0687], ["N", 0.8333, 0.6667, 0.0687], ["N", 0.8333, 0.1667, 0.0687], ["Ga", 0.0, 0.5, 0.1103], ["Ga", 0.1667, 0.8333, 0.1103], ["Ga", 0.0, 0.0, 0.1103], ["Ga", 0.1667, 0.3333, 0.1103], ["Ga", 0.3333, 0.6667, 0.1103], ["Ga", 0.3333, 0.1667, 0.1103], ["Ga", 0.5, 0.5, 0.1103], ["Ga", 0.6667, 0.8333, 0.1103], ["Ga", 0.5, 0.0, 0.1103], ["Ga", 0.6667, 0.3333, 0.1103], ["Ga", 0.8333, 0.6667, 0.1103], ["Ga", 0.8333, 0.1667, 0.1103], ["N", 0.1667, 0.6667, 0.1239], ["N", 0.3333, 1.0, 0.1239], ["N", 0.1667, 0.1667, 0.1239], ["N", 0.3333, 0.5, 0.1239], ["N", 0.5, 0.8333, 0.1239], ["N", 0.5, 0.3333, 0.1239], ["N", 0.6667, 0.6667, 0.1239], ["N", 0.8333, 1.0, 0.1239], ["N", 0.6667, 0.1667, 0.1239], ["N", 0.8333, 0.5, 0.1239], ["N", 0.0, 0.8333, 0.1239], ["N", 1.0, 0.3333, 0.1239], ["Ga", 0.1667, 0.6667, 0.1654], ["Ga", 0.3333, 1.0, 0.1654], ["Ga", 0.1667, 0.1667, 0.1654], ["Ga", 0.3333, 0.5, 0.1654], ["Ga", 0.5, 0.8333, 0.1654], ["Ga", 0.5, 0.3333, 0.1654], ["Ga", 0.6667, 0.6667, 0.1654], ["Ga", 0.8333, 1.0, 0.1654], ["Ga", 0.6667, 0.1667, 0.1654], ["Ga", 0.8333, 0.5, 0.1654], ["Ga", 0.0, 0.8333, 0.1654], ["Ga", 1.0, 0.3333, 0.1654], ["N", 0.0, 0.5, 0.179], ["N", 0.1667, 0.8333, 0.179], ["N", 0.0, 0.0, 0.179], ["N", 0.1667, 0.3333, 0.179], ["N", 0.3333, 0.6667, 0.179], ["N", 0.3333, 0.1667, 0.179], ["N", 0.5, 0.5, 0.179], ["N", 0.6667, 0.8333, 0.179], ["N", 0.5, 0.0, 0.179], ["N", 0.6667, 0.3333, 0.179], ["N", 0.8333, 0.6667, 0.179], ["N", 0.8333, 0.1667, 0.179], ["Ga", 0.0, 0.5, 0.2206], ["Ga", 0.1667, 0.8333, 0.2206], ["Ga", 0.0, 0.0, 0.2206], ["Ga", 0.1667, 0.3333, 0.2206], ["Ga", 0.3333, 0.6667, 0.2206], ["Ga", 0.3333, 0.1667, 0.2206], ["Ga", 0.5, 0.5, 0.2206], ["Ga", 0.6667, 0.8333, 0.2206], ["Ga", 0.5, 0.0, 0.2206], ["Ga", 0.6667, 0.3333, 0.2206], ["Ga", 0.8333, 0.6667, 0.2206], ["Ga", 0.8333, 0.1667, 0.2206], ["N", 0.1667, 0.6667, 0.2341], ["N", 0.3333, 1.0, 0.2341], ["N", 0.1667, 0.1667, 0.2341], ["N", 0.3333, 0.5, 0.2341], ["N", 0.5, 0.8333, 0.2341], ["N", 0.5, 0.3333, 0.2341], ["N", 0.6667, 0.6667, 0.2341], ["N", 0.8333, 1.0, 0.2341], ["N", 0.6667, 0.1667, 0.2341], ["N", 0.8333, 0.5, 0.2341], ["N", 0.0, 0.8333, 0.2341], ["N", 1.0, 0.3333, 0.2341], ["H", 0.3333, 1.0, 0.2558], ["H", 0.1667, 0.1667, 0.2558], ["H", 0.3333, 0.5, 0.2558], ["H", 0.5, 0.8333, 0.2558], ["H", 0.6667, 0.6667, 0.2558], ["H", 0.6667, 0.1667, 0.2558], ["H", 0.8333, 0.5, 0.2558], ["H", 0.0, 0.8333, 0.2558], ["H", 1.0, 0.3333, 0.2558], ["O", 0.3251, 0.6476, 0.9578], ["O", 0.1272, 0.6301, 0.9149], ["O", 0.5479, 0.3846, 0.7015], ["Nd", 0.5244, 0.8732, 0.7761], ["Al", 0.2041, 0.4144, 0.7601], ["Nd", 0.1436, 0.4356, 0.9265], ["O", 0.1342, 0.2411, 0.748], ["O", 0.8995, 0.2385, 0.772], ["Al", 0.4319, 0.6119, 0.715], ["O", 0.99, 0.5344, 0.6387], ["O", 0.7117, 0.1101, 0.8741], ["O", 0.4835, 0.6387, 0.8328], ["Al", 0.227, 0.9576, 0.7165], ["Al", 0.7385, 0.1755, 0.7914], ["O", 0.2602, 0.288, 0.8492], ["O", 0.4474, 0.0368, 0.8953], ["O", 0.6746, 0.3237, 0.6353], ["Nd", 0.8651, 0.3157, 0.6683], ["Nd", 0.5107, 0.3283, 0.9333], ["O", 0.0181, 0.0062, 0.9644], ["O", 0.6859, 0.0129, 0.8106], ["O", 0.4953, 0.8132, 0.9022], ["O", 0.9424, 0.6922, 0.9066], ["O", 0.1275, 0.7669, 0.7241], ["Al", 0.2411, 0.0075, 0.6566], ["O", 0.6087, 0.1529, 0.6813], ["O", 0.8018, 0.5044, 0.8619], ["Al", 0.0082, 0.6557, 0.9408], ["Al", 0.8115, 0.0019, 0.6494], ["Al", 0.9744, 0.682, 0.6506], ["O", 0.4955, 0.506, 0.6339], ["O", 0.9811, 0.0368, 0.6357], ["O", 0.7763, 0.7443, 0.8118], ["Nd", 0.6738, 0.0289, 0.9248], ["O", 0.1616, 0.2928, 0.9601], ["O", 0.7002, 0.8568, 0.9562], ["Al", 0.1673, 0.1405, 0.9484], ["Nd", 0.5096, 0.8882, 0.6734], ["Al", 0.348, 0.5108, 0.6469], ["O", 0.8373, 0.7053, 0.7442], ["O", 0.3272, 0.1648, 0.9615], ["O", 0.181, 0.4983, 0.8475], ["Nd", 0.807, 0.5333, 0.8002], ["Nd", 0.4685, 0.4841, 0.8685], ["Al", 0.8796, 0.1265, 0.8744], ["O", 0.262, 0.4526, 0.7953], ["O", 0.1468, 0.071, 0.914], ["O", 0.0589, 0.9476, 0.7143], ["O", 0.5036, 0.4854, 0.9625], ["O", 0.4801, 0.2955, 0.8835], ["O", 0.3751, 0.1388, 0.6342], ["O", 0.1445, 0.8046, 0.9592], ["O", 0.8262, 0.1562, 0.6337], ["Nd", 0.8945, 0.9804, 0.8027], ["Nd", 0.3064, 0.2796, 0.7114], ["O", 0.9691, 0.1505, 0.8417], ["O", 0.8402, 0.9943, 0.8995], ["Al", 0.7821, 0.5437, 0.8972], ["O", 0.753, 0.9951, 0.6841], ["O", 0.7791, 0.9279, 0.7558], ["O", 0.0199, 0.295, 0.8864], ["O", 0.3524, 0.1166, 0.7325], ["Nd", 0.6498, 0.5745, 0.6736], ["Nd", 0.2788, 0.0806, 0.874], ["O", 0.8581, 0.2928, 0.717], ["Al", 0.1029, 0.1918, 0.655], ["Nd", 0.6114, 0.2446, 0.7274], ["Nd", 0.6408, 0.2621, 0.8568], ["Al", 0.3098, 0.5882, 0.8207], ["O", 0.6577, 0.3217, 0.9658], ["O", 0.7462, 0.3054, 0.814], ["O", 0.3865, 0.5173, 0.6828], ["O", 0.2315, 0.8489, 0.8605], ["O", 0.3489, 0.6633, 0.6364], ["Nd", 0.9043, 0.8686, 0.9276], ["Nd", 0.3248, 0.2467, 0.805], ["Nd", 0.484, 0.9029, 0.8589], ["O", 0.6452, 0.5755, 0.9051], ["O", 0.1277, 0.8465, 0.6372], ["O", 0.7622, 0.3904, 0.9153], ["Al", 0.9644, 0.7614, 0.718], ["O", 0.6069, 0.1029, 0.7644], ["O", 0.3604, 0.768, 0.8179], ["O", 0.2065, 0.1351, 0.6708], ["O", 0.3537, 0.4789, 0.7389], ["O", 0.0256, 0.2376, 0.6812], ["O", 0.0277, 0.6617, 0.8173], ["O", 0.7995, 0.426, 0.7577], ["O", 0.344, 0.4756, 0.9065], ["Al", 0.7073, 0.7491, 0.7463], ["O", 0.8636, 0.6681, 0.9589], ["O", 0.5011, 0.9813, 0.959], ["O", 0.1273, 0.0282, 0.8047], ["O", 0.8252, 0.6659, 0.6339], ["O", 0.6155, 0.7027, 0.7128], ["Al", 0.5954, 0.631, 0.8067], ["O", 0.5099, 0.0043, 0.6336], ["Nd", 0.2128, 0.8696, 0.8078], ["Al", 0.5397, 0.1658, 0.6485], ["Al", 0.2219, 0.6957, 0.7393], ["Nd", 0.3239, 0.8485, 0.9279], ["O", 0.198, 0.3492, 0.6345], ["Al", 0.8087, 0.3538, 0.9489], ["Nd", 0.9167, 0.1079, 0.7245], ["O", 0.3717, 0.7317, 0.7177], ["O", 0.5601, 0.4562, 0.8122], ["O", 0.9743, 0.4935, 0.9597], ["O", 0.6706, 0.8486, 0.6358], ["O", 0.8281, 0.2072, 0.957], ["O", 0.1129, 0.5085, 0.7488], ["Al", 0.9241, 0.3801, 0.7499], ["Al", 0.1153, 0.3149, 0.8538], ["O", 0.2957, 0.8129, 0.767], ["Nd", 0.5154, 0.6558, 0.9343], ["Nd", 0.0574, 0.6203, 0.8641], ["O", 0.9066, 0.6658, 0.6854], ["O", 0.5715, 0.6816, 0.7726], ["O", 0.3101, 0.9537, 0.6838], ["O", 0.4094, 0.1183, 0.8304]]}, "definitions": "The barrier for holes is the channel's valence edge less the insulator's, and that for electrons is the insulator's conduction edge less the channel's. By our own rule, the glass's valence edge passes over one filled level for every 20 anions, which in oxides usually puts it 0.2 to 0.7 eV under the highest, and with nitrogen can put it further. Its conduction edge passes over up to as many empty levels that are spread over fewer than ten atoms.", "run_times": ["r²SCAN and HSE06 on the channel's crystal in our DFT code (4 atoms): 11 s on 16 vCPUs (Intel Xeon).", "melt, quench and vibrations of the glass with PET-MAD, 6 runs (105 atoms): 1,451 to 5,442 s each on 4 vCPUs (AMD EPYC, Intel Xeon).", "r²SCAN relaxation of the glass in our DFT code, 6 runs (105 atoms): 212 to 627 s each on 16 vCPUs (AMD EPYC, Intel Xeon).", "levels of the glass in our DFT code, once with HSE06 and twice with dielectric-dependent PBE0, 6 runs (105 atoms): 181 to 451 s each on 16 vCPUs (AMD EPYC).", "melt and quench of the insulator on the channel with PET-MAD, 10 runs (287 atoms): 630 to 2,578 s each on 16 vCPUs (AMD EPYC, Intel Xeon).", "r²SCAN relaxation of the stack in our DFT code, 10 runs (377 atoms): 400 to 928 s each on 16 vCPUs (AMD EPYC, Intel Xeon)."]}